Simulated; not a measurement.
{"property": "adsorption energy", "adsorbate": "CCTBA", "adsorbate_name": "dicobalt hexacarbonyl tert-butylacetylene", "adsorbate_formula": "C12H10Co2O6", "surface": "bare monoclinic HfO₂(-111)", "series": ["Adsorption of CCTBA on bare oxides, changing the oxide", "Adsorption of CCTBA on monoclinic HfO₂(-111), changing how the surface is ended"], "definition": "The energy of the slab with one adsorbate, less those of the relaxed clean slab and the free adsorbate, so that a negative one means binding. It has no zero-point, thermal or spin–orbit term.", "method": "Plane-wave PAW DFT, with a dipole correction and Gaussian smearing of 0.01 eV, extrapolated to none. r²SCAN+rVV10 relaxed the slabs at a cutoff of 570 eV with the Γ point. rev-vdW-DF2, RPBE-D3, HSE06-D3 and ωB97M-V are self-consistent single points on those structures, at 510 eV (570 for ωB97M-V). D3 is the dftd3 library's, with zero damping for RPBE and Becke–Johnson damping for HSE06. The free adsorbate is in a box, at Γ, relaxed from a conformer that the learned potential OrbMol chose. The DFT code's cutoffs are the middle of a smooth edge, and its single points have its search for lower electronic states. The slab's runs have no spin, and that with the adsorbate was tested for a magnetic state.", "slab": "The slab was cut from the bulk crystal, with 3 trilayers, of which the lowest is held. Its back is bare and relaxed. Its cell has 72 O and 36 Hf, and one adsorbate on one side, which is 0.76 per nm².", "search": "The learned potential PET-MAD with D3 and another learned potential proposed poses from 240 starts and 64 further moves. DFT took a few steps in 15 trials, and went on to relax 4. The search was for the whole molecule, and didn't look for its reactions, whose products may lie much lower. A further search with PET-MAD, from 80 more starts, let the molecule's ligands slip on its metal, and DFT's trials include its best whole poses. Starts were put in contact, so a barrier may lie between the gas and a structure here.", "known_errors": "Against 25 measured energies of small molecules on bare MgO, TiO₂ and ZnO, r²SCAN+rVV10 passed our check. It missed them by 0.12 eV on average (20% of their mean), always binding too strongly, and changes between like cases by 0.08 eV (23%). The other methods' errors in the energies were 9% in rev-vdW-DF2, 17% in RPBE-D3, 24% in HSE06-D3 and 19% in ωB97M-V. None of those adsorbates had Co, so this case counts as unchecked. In 76 adsorptions of molecules on silicon and, less often, its oxide and nitride, mostly weak ones, the mean differences from our values corrected to CCSD(T) were 8% (0.05 eV) for r²SCAN+rVV10, 10% for rev-vdW-DF2, 12% for ωB97M-V, 15% for RPBE-D3 and 17% for HSE06-D3. In 70 random cases, two searches that were at least as thorough as this one differed by over 0.05 eV in five (by up to 1.2 eV, or about 50%), and in a sixth only one of them found a minimum with the molecule whole. So a lower structure is missed in a few per cent or more. In 25 cases, 1.3 to 2 times the area moved the energy by 0.02 eV on average (1%), and 0.19 at most. In 27 cases on nine crystalline faces, a slab half as thick again moved it by 0.01 eV on average (1%) and 0.08 at most, but on rutile TiO₂(110) the thickness moved it by up to 0.3 eV (12%).", "adsorption_energy_eV": {"r²SCAN+rVV10": -1.96, "rev-vdW-DF2": -1.39, "RPBE-D3": -0.87, "HSE06-D3": -2.04, "ωB97M-V": -1.83}, "agreement": "The 5 functionals agree on the sign. They span 1.17 eV, or 60% of r²SCAN+rVV10's value.", "lower_product_from_another_start": {"about": "So in r²SCAN+rVV10 the whole adsorbate is at best metastable. The barrier to this wasn't calculated and may be high, and other products may lie lower.", "binding": "3 of its O are each bonded to 1 Hf of the surface; 1 of its Co is bonded to 1 O of the surface. It has rearranged. Within the adsorbate 1 Co–C bond opened and 1 C–C and 2 Co–C bonds formed.", "energy_from_the_same_zero_eV": {"r²SCAN+rVV10": -2.33, "rev-vdW-DF2": -1.77, "RPBE-D3": -1.21, "HSE06-D3": -2.54, "ωB97M-V": -2.35}}, "log10_of_the_desorption_rate_per_s": {"about": "Only an estimate, which takes the binding energy for the barrier. Its prefactor of 1e16 per second is assumed, and could be off by two or three powers of ten. Each 0.1 eV of error in the energy is about another, and r²SCAN+rVV10 mostly binds too strongly, so the true rate is probably higher, and may lie outside the range. A reaction may come first.", "150 °C": {"r²SCAN+rVV10": -7, "range_over_the_functionals": [-8, 6]}, "300 °C": {"r²SCAN+rVV10": -1, "range_over_the_functionals": [-2, 8]}}, "in_r²SCAN+rVV10": {"geometry": {"about": "A bond here is a distance within 0.4 Å of the sum of two covalent radii, or 0.3 Å with H.", "binding": "3 of its O are each bonded to 1 Hf of the surface; 1 of its C is bonded to 1 O of the surface.", "bonds_to_the_surface": {"adsorbate O (which had bonds to 1 C) to surface Hf (which had bonds to 6 O)": {"ang": [2.2, 2.42, 2.45], "bond_index_ICOBI": [0.46, 0.23, 0.2]}, "adsorbate C (which had bonds to 1 Co and 1 O) to surface O (which had bonds to 2 Hf)": {"ang": [1.32], "bond_index_ICOBI": [1.15]}}, "height_of_its_lowest_O_over_the_outermost_O_ang": 1.0, "its_most_changed_bonds_free_and_adsorbed_ang": {"Co–C": [[1.781, 1.919], [1.944, 2.019], [1.966, 2.034], [1.783, 1.726]], "C–O": [[1.142, 1.273], [1.142, 1.168], [1.142, 1.165], [1.141, 1.158]], "Co–Co": [[2.445, 2.47]]}, "angles_free_and_adsorbed_deg": {"at its bonded C": [[179.3], [129.7]]}, "largest_move_in_the_slab_but_for_H_ang": {"O": 0.25}, "shortest_distance_to_its_periodic_images_ang": 5.86}, "parts_of_the_energy_eV": {"straining_the_slab": 1.57, "straining_the_adsorbate": 1.88, "between_its_periodic_images_without_the_slab": -0.01, "joining_the_two_in_those_shapes": -5.4}, "rVV10's_term_within_the_whole_eV": -0.86, "bader_charges_e": {"net_on_the_adsorbate's_atoms": -0.22, "at_its_closest_bonds_before_and_after": {"adsorbate C (which had bonds to 1 Co and 1 O)": [1.01, 1.33], "surface O (which had bonds to 2 Hf)": [-1.25, -1.32], "adsorbate O (which had bonds to 1 C)": [-1.19, -1.26], "surface Hf (which had bonds to 6 O)": [2.69, 2.73]}}, "dipole_of_the_free_adsorbate_debye": 2.81, "shift_of_the_vacuum_level_on_adsorption_eV": -0.06, "other_relaxed_structures": [{"binding": "1 of its C is bonded to 1 O of the surface; 3 of its O are each bonded to 1 Hf of the surface; 1 of its Co is bonded to 1 Hf of the surface; 1 of its C is bonded to 1 Hf of the surface. Within the adsorbate 1 Co–C bond opened.", "closest_bonds": ["adsorbate C (which had bonds to 1 C, 1 H and 2 Co) to surface O (which had bonds to 2 Hf), 1.36 Å", "adsorbate O (which had bonds to 1 C) to surface Hf (which had bonds to 6 O), 2.40 Å"], "energy_from_the_same_zero_eV": -1.92}], "structure": {"about": "In Å, from the slab's nearest atom, with z along the outward normal.", "cell_ang": [[11.87, 0.0, 0.0], [-4.945, 11.033, 0.0], [0.0, 0.0, 33.0]], "adsorbate": ["C -0.09 1.98 6.13", "C -0.63 1.52 4.77", "C -1.84 0.60 4.98", "C -1.07 2.74 3.95", "C 0.44 0.73 4.07", "C 1.46 -0.10 4.32", "Co 2.08 1.34 3.04", "C 1.41 2.43 1.88", "O 1.10 3.13 1.00", "C 3.41 0.74 2.09", "O 4.24 0.51 1.30", "C 2.89 2.36 4.23", "O 3.44 3.03 4.97", "Co 0.60 -0.61 2.69", "C -0.69 -1.69 3.06", "O -1.55 -2.43 3.24", "C -0.45 0.10 1.24", "O -1.57 0.69 1.27", "C 1.73 -1.80 2.02", "O 2.49 -2.60 1.67", "H -0.85 2.55 6.66", "H 0.79 2.62 6.01", "H 0.20 1.12 6.75", "H -1.56 -0.31 5.52", "H -2.59 1.13 5.57", "H -2.28 0.33 4.02", "H -0.25 3.46 3.85", "H -1.40 2.44 2.96", "H -1.90 3.24 4.46", "H 2.04 -0.52 5.12"], "nearest_atoms_of_the_slab": ["O 0.00 0.00 0.00", "Hf -1.88 0.89 -0.90", "Hf 1.41 3.03 -1.39", "Hf 3.91 0.59 -1.13", "O 2.70 -0.99 -0.57", "O -0.56 2.44 -1.11", "O 3.35 2.63 -0.63", "O 0.27 4.81 -1.19", "Hf 3.85 -2.88 -0.85", "O -2.95 -1.08 -0.59", "O 5.14 -1.20 -0.94", "O -2.95 2.74 -0.48", "O 5.93 1.13 -1.21", "O 2.63 -4.74 -0.60", "Hf 0.94 -0.96 -1.62", "O -0.32 -2.51 -1.06", "O 5.38 -3.75 0.01", "O 1.84 1.03 -1.95", "O -0.85 -0.05 -2.44", "Hf -1.73 4.25 -1.21", "O 2.62 4.60 -2.15", "O 6.00 3.64 -0.02"]}}, "orbital_levels_from_the_vacuum_eV": {"about": "A thin slab's edges differ from a thick crystal's, and may be those of either face. An empty level within 1.2 eV of the vacuum is left out.", "r²SCAN+rVV10": {"clean_slab_over_the_whole_zone": {"highest_filled": -6.84, "lowest_empty": -2.36}, "free_adsorbate": {"highest_filled": -6.08, "lowest_empty": -3.33}, "clean_slab_on_the_mesh": {"highest_filled": -6.86, "lowest_empty": -2.3}, "with_the_adsorbate_on_the_mesh": {"highest_filled": -5.57, "lowest_empty": -3.05, "shares_of_those_on_the_adsorbate": [0.97, 0.97]}}, "HSE06": {"clean_slab_over_the_whole_zone": {"highest_filled": -7.52, "lowest_empty": -1.91}, "free_adsorbate": {"highest_filled": -6.54, "lowest_empty": -2.63}, "with_the_adsorbate_on_the_mesh": {"highest_filled": -6.03, "lowest_empty": -2.42, "shares_of_those_on_the_adsorbate": [0.97, 0.96]}}}, "runs_below": "They are those on the slab with its adsorbate, and any that ran out of memory. The references' had like inputs, and are left out with their warnings. The first steps were stopped after six on purpose, which the DFT code can call a failure.", "run_times": ["relaxations with a learned potential, and not DFT (138 atoms): 51 s on one shared H100.", "search for poses with the learned potential PET-MAD-S 1.6.0 and D3, 2 runs (138 atoms): 1,897 to 2,502 s each on 16 vCPUs (AMD EPYC).", "r²SCAN+rVV10 first steps from several poses in the DFT code, 5 runs (138 atoms): 254 to 1,186 s each on 8 vCPUs (AMD EPYC, Intel Xeon).", "r²SCAN+rVV10 relaxation, 4 runs (138 atoms): 708 to 897 s each on 8 vCPUs (AMD EPYC).", "run in the DFT code that needed more memory, 3 runs: 343 to 494 s each on 8 vCPUs (AMD EPYC, Intel Xeon).", "r²SCAN+rVV10 single point, 3 runs (138 atoms): 402 to 625 s each on 16 vCPUs (AMD EPYC).", "rev-vdW-DF2 and RPBE single points, 2 runs (138 atoms): 92 to 113 s each on 8 vCPUs (AMD EPYC).", "HSE06 single point, 2 runs (138 atoms): 26 to 28 s each on one H200.", "ωB97M-V single point, 2 runs (138 atoms): 59 to 63 s each on one H200."]}